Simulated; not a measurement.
{"series": "XPS lines: the passivants of one O vacancy (at O135, a vacancy of O) in a stack of amorphous Al₂O₃ on amorphous In₃GaZn₂O₈, by the passivant", "what_changes": "the passivant. The atom with the hole differs too, as each member says", "about": "These values are gathered from the members' own records, and the series may have further members that aren't given here. A pair of members is compared in the methods that have both. The methods disagree on it if two put it in opposite orders, each by more than any stated margin, and it's otherwise too close to tell if one is within that margin. Signs are counted likewise. A percentage is null where the mean size is within the margin. Agreement between methods doesn't show that they're right.", "quantities": [{"quantity": "the change that the defect makes in an atom's Al 2p binding energy, in eV, with the defect in charge +1", "methods_and_checks": ["XPS binding energies by ΔSCF in VASP 6.6.1, with plane waves to 420 eV and PAW potentials, in the screened hybrid HSE06, the meta-GGA r²SCAN and the GGA PBEsol, each self-consistent. A binding energy is the total energy with one core electron taken from one atom, less the ground state's, with the atoms held. The valence electrons relax about the hole. The hole is spherical and has no spin, and the other core electrons are frozen, so there are no multiplets, spin–orbit splittings, satellites or widths. The structures were relaxed beforehand in our DFT code's HSE06. The runs have the one k-point (¼, ¼, ¼). The electron leaves the cell, and the hole's periodic images are removed by this study's own solution of Komsa and Pasquarello's model, with the layers' calculated optical permittivities. That leaves a lone hole at its nearest interface, with the thick layer on each side going on for ever, and with any layer of under 8.5 Å between them as it is. No layer has free carriers. The defect has the lowest form that a search found near its site, from starts that were built by rule or proposed by learned potentials. It's named as it was built, and its bonds show what it became. Only a few of the added and near atoms have a hole. Most near ones were picked for a bond to an added atom or for the largest change of their potential in our DFT code, so they aren't typical. Each charge has the spin that a search for lower electronic states found in our DFT code, and keeps it with the hole. Of the charges that stayed at the defect, those given are up to three that HSE06 has lowest as the Fermi level crosses the upper half of the gap of amorphous In₃GaZn₂O₈, with the one at its top, and the neutral one of a bare O vacancy. None under −4 was tried, and those over +4 only for some impurities and added protons. The defect's own images are removed by that model too, with static permittivities, and its cell is lined up with the clean stack at the far atoms. Each binding energy is calculated as a difference from the same line in a gas, and put on an absolute scale by the measured Al 2p at 79.33 eV in Al(C₅H₇O₂)₃ (as given in Schaaf, Lawrence Berkeley Laboratory preprint LBL-4176, 1975, on an old scale that is probably about 0.2 eV low). A shift uses no measured value. The valence edge of amorphous In₃GaZn₂O₈ is its bulk's, at the layer's middle in the clean stack, in each functional's own bands, and a crystal's includes spin–orbit coupling. Its distance from this cell's last filled level is our DFT code's, with r²SCAN's for PBEsol. A measurement from the Fermi level is higher by that level's height over the edge. Against measurements, this study's HSE06 values (r²SCAN's at metals) were off on average by 0.32 eV (28.4%) in 55 shifts of atoms at interfaces or defects (with the right sign in 50 of the 51 of 0.3 eV or more), 0.33 eV (12.1%) in 16 shifts between layers (with the right sign in 16 of the 16 of 0.3 eV or more) and 0.42 eV (42% of a typical shift of 1 eV) in 38 lines counted from another element's or from a metal's Fermi level. Our marks are 25% with nine right signs in ten for each of the first two groups, and 0.5 eV for the third. By those, the first misses. Without GeO₂'s values, whose miss led us to change Ge's PAW file, the first group was 0.29 eV (26.6%) off, and the first misses. 49 more measured values have no calculated one. A measured peak's assignment to a bonding is itself often inferred, and some were measured on another shell, as Ga's and Ge's 3d. As a test of the frozen core, HSE06's shifts between gas molecules were set against all-electron ΔSCF in PySCF: Al 2p was, on average over 2 shifts, 0.15 eV (12%) off. Each value is one atom's, in one small model, and atoms of one bonding differ by a few tenths of an eV in a glass. The core is frozen but for the hole."], "members": [{"member": "a vacancy of O, with H (built at O135), 0.8 Å into the amorphous In₃GaZn₂O₈ from interface 2: Al181, bonded to the added H, with bonds to three O and one H", "HSE06": 0.58, "r²SCAN": 0.53, "PBEsol": 0.48}, {"member": "a vacancy of O, with N (built at O135), 0.1 Å into the amorphous In₃GaZn₂O₈ from interface 2: Al181, bonded to the added N, with bonds to three O and one N", "HSE06": 0.63, "r²SCAN": 0.59, "PBEsol": 0.57}], "agreement": {"margin": 0.1, "all methods": {"on_each_member's_sign": {"agree": 2, "disagree": 0}, "on_each_pair's_order": {"agree": 0, "disagree": 0, "too_close_to_tell": 1}}, "r²SCAN against HSE06": {"on_each_member's_sign": {"agree": 2, "disagree": 0}, "on_each_pair's_order": {"agree": 0, "disagree": 0, "too_close_to_tell": 1}, "mean_difference": -0.045, "mean_absolute_difference_as_percent_of_the_mean_size": 7.4, "mean_absolute_difference_in_changes_between_members_as_percent_of_their_mean_size": null}, "PBEsol against HSE06": {"on_each_member's_sign": {"agree": 2, "disagree": 0}, "on_each_pair's_order": {"agree": 0, "disagree": 0, "too_close_to_tell": 1}, "mean_difference": -0.08, "mean_absolute_difference_as_percent_of_the_mean_size": 13.2, "mean_absolute_difference_in_changes_between_members_as_percent_of_their_mean_size": null}}}, {"quantity": "the change that the defect makes in an atom's In 3d binding energy, in eV, with the defect in charge +1", "methods_and_checks": ["XPS binding energies by ΔSCF in VASP 6.6.1, with plane waves to 420 eV and PAW potentials, in the screened hybrid HSE06, the meta-GGA r²SCAN and the GGA PBEsol, each self-consistent. A binding energy is the total energy with one core electron taken from one atom, less the ground state's, with the atoms held. The valence electrons relax about the hole. The hole is spherical and has no spin, and the other core electrons are frozen, so there are no multiplets, spin–orbit splittings, satellites or widths. The structures were relaxed beforehand in our DFT code's HSE06. The runs have the one k-point (¼, ¼, ¼). The electron leaves the cell, and the hole's periodic images are removed by this study's own solution of Komsa and Pasquarello's model, with the layers' calculated optical permittivities. That leaves a lone hole at its nearest interface, with the thick layer on each side going on for ever, and with any layer of under 8.5 Å between them as it is. No layer has free carriers. The defect has the lowest form that a search found near its site, from starts that were built by rule or proposed by learned potentials. It's named as it was built, and its bonds show what it became. Only a few of the added and near atoms have a hole. Most near ones were picked for a bond to an added atom or for the largest change of their potential in our DFT code, so they aren't typical. Each charge has the spin that a search for lower electronic states found in our DFT code, and keeps it with the hole. Of the charges that stayed at the defect, those given are up to three that HSE06 has lowest as the Fermi level crosses the upper half of the gap of amorphous In₃GaZn₂O₈, with the one at its top, and the neutral one of a bare O vacancy. None under −4 was tried, and those over +4 only for some impurities and added protons. The defect's own images are removed by that model too, with static permittivities, and its cell is lined up with the clean stack at the far atoms. Each binding energy is calculated as a difference from the same line in a gas. A shift uses no measured value. The valence edge of amorphous In₃GaZn₂O₈ is its bulk's, at the layer's middle in the clean stack, in each functional's own bands, and a crystal's includes spin–orbit coupling. Its distance from this cell's last filled level is our DFT code's, with r²SCAN's for PBEsol. A measurement from the Fermi level is higher by that level's height over the edge. Against measurements, this study's HSE06 values (r²SCAN's at metals) were off on average by 0.32 eV (28.4%) in 55 shifts of atoms at interfaces or defects (with the right sign in 50 of the 51 of 0.3 eV or more), 0.33 eV (12.1%) in 16 shifts between layers (with the right sign in 16 of the 16 of 0.3 eV or more) and 0.42 eV (42% of a typical shift of 1 eV) in 38 lines counted from another element's or from a metal's Fermi level. Our marks are 25% with nine right signs in ten for each of the first two groups, and 0.5 eV for the third. By those, the first misses. Without GeO₂'s values, whose miss led us to change Ge's PAW file, the first group was 0.29 eV (26.6%) off, and the first misses. 49 more measured values have no calculated one. A measured peak's assignment to a bonding is itself often inferred, and some were measured on another shell, as Ga's and Ge's 3d. Of the shifts in the first two groups, In's 2 were 0.20 eV (41%) off, too small. As a test of the frozen core, HSE06's shifts between gas molecules were set against all-electron ΔSCF in PySCF: In 3d was, in one shift, within 0.01 eV (1%). Each value is one atom's, in one small model, and atoms of one bonding differ by a few tenths of an eV in a glass. The core is frozen but for the hole."], "members": [{"member": "a vacancy of O, with H (built at O135), 0.8 Å into the amorphous In₃GaZn₂O₈ from interface 2: In32, bonded to the added H, with bonds to five O and one H", "HSE06": 0.56, "r²SCAN": 0.53, "PBEsol": 0.49}, {"member": "a vacancy of O, with N (built at O135), 0.1 Å into the amorphous In₃GaZn₂O₈ from interface 2: In32, bonded to the added N, with bonds to five O and one N", "HSE06": 0.3, "r²SCAN": 0.27, "PBEsol": 0.25}], "agreement": {"margin": 0.1, "all methods": {"on_each_member's_sign": {"agree": 2, "disagree": 0}, "on_each_pair's_order": {"agree": 1, "disagree": 0}}, "r²SCAN against HSE06": {"on_each_member's_sign": {"agree": 2, "disagree": 0}, "on_each_pair's_order": {"agree": 1, "disagree": 0}, "mean_difference": -0.03, "mean_absolute_difference_as_percent_of_the_mean_size": 7.0, "mean_absolute_difference_in_changes_between_members_as_percent_of_their_mean_size": 0.0}, "PBEsol against HSE06": {"on_each_member's_sign": {"agree": 2, "disagree": 0}, "on_each_pair's_order": {"agree": 1, "disagree": 0}, "mean_difference": -0.06, "mean_absolute_difference_as_percent_of_the_mean_size": 14.0, "mean_absolute_difference_in_changes_between_members_as_percent_of_their_mean_size": 7.7}}}, {"quantity": "the change that the defect makes in an atom's O 1s binding energy, in eV, with the defect in charge +1", "methods_and_checks": ["XPS binding energies by ΔSCF in VASP 6.6.1, with plane waves to 420 eV and PAW potentials, in the screened hybrid HSE06, the meta-GGA r²SCAN and the GGA PBEsol, each self-consistent. A binding energy is the total energy with one core electron taken from one atom, less the ground state's, with the atoms held. The valence electrons relax about the hole. The hole is spherical and has no spin, and the other core electrons are frozen, so there are no multiplets, spin–orbit splittings, satellites or widths. The structures were relaxed beforehand in our DFT code's HSE06. The runs have the one k-point (¼, ¼, ¼). The electron leaves the cell, and the hole's periodic images are removed by this study's own solution of Komsa and Pasquarello's model, with the layers' calculated optical permittivities. That leaves a lone hole at its nearest interface, with the thick layer on each side going on for ever, and with any layer of under 8.5 Å between them as it is. No layer has free carriers. The defect has the lowest form that a search found near its site, from starts that were built by rule or proposed by learned potentials. It's named as it was built, and its bonds show what it became. Only a few of the added and near atoms have a hole. Most near ones were picked for a bond to an added atom or for the largest change of their potential in our DFT code, so they aren't typical. Each charge has the spin that a search for lower electronic states found in our DFT code, and keeps it with the hole. Of the charges that stayed at the defect, those given are up to three that HSE06 has lowest as the Fermi level crosses the upper half of the gap of amorphous In₃GaZn₂O₈, with the one at its top, and the neutral one of a bare O vacancy. None under −4 was tried, and those over +4 only for some impurities and added protons. The defect's own images are removed by that model too, with static permittivities, and its cell is lined up with the clean stack at the far atoms. Each binding energy is calculated as a difference from the same line in a gas, and put on an absolute scale by the measured O 1s at 539.9 eV in H₂O (as given in Huang, J. Chem. Theory Comput., 20, 7990, 2024). A shift uses no measured value. The valence edge of amorphous In₃GaZn₂O₈ is its bulk's, at the layer's middle in the clean stack, in each functional's own bands, and a crystal's includes spin–orbit coupling. Its distance from this cell's last filled level is our DFT code's, with r²SCAN's for PBEsol. A measurement from the Fermi level is higher by that level's height over the edge. Against measurements, this study's HSE06 values (r²SCAN's at metals) were off on average by 0.32 eV (28.4%) in 55 shifts of atoms at interfaces or defects (with the right sign in 50 of the 51 of 0.3 eV or more), 0.33 eV (12.1%) in 16 shifts between layers (with the right sign in 16 of the 16 of 0.3 eV or more) and 0.42 eV (42% of a typical shift of 1 eV) in 38 lines counted from another element's or from a metal's Fermi level. Our marks are 25% with nine right signs in ten for each of the first two groups, and 0.5 eV for the third. By those, the first misses. Without GeO₂'s values, whose miss led us to change Ge's PAW file, the first group was 0.29 eV (26.6%) off, and the first misses. 49 more measured values have no calculated one. A measured peak's assignment to a bonding is itself often inferred, and some were measured on another shell, as Ga's and Ge's 3d. Of the shifts in the first two groups, O's 12 were 0.50 eV (32.1%) off. As a test of the frozen core, HSE06's shifts between gas molecules were set against all-electron ΔSCF in PySCF: O 1s was, on average over 15 shifts, 0.02 eV (1%) off. Each value is one atom's, in one small model, and atoms of one bonding differ by a few tenths of an eV in a glass. The core is frozen but for the hole."], "members": [{"member": "a vacancy of O, with H (built at O135), 0.8 Å into the amorphous In₃GaZn₂O₈ from interface 2: O114, 2.8 Å from the defect's centre, with bonds to one Al, one In and one Zn", "HSE06": 0.19, "r²SCAN": 0.18, "PBEsol": 0.17}, {"member": "a vacancy of O, with N (built at O135), 0.1 Å into the amorphous In₃GaZn₂O₈ from interface 2: O256, 3.4 Å from the defect's centre, with bonds to two In and two Zn", "HSE06": 0.25, "r²SCAN": 0.24, "PBEsol": 0.21}], "agreement": {"margin": 0.1, "all methods": {"on_each_member's_sign": {"agree": 2, "disagree": 0}, "on_each_pair's_order": {"agree": 0, "disagree": 0, "too_close_to_tell": 1}}, "r²SCAN against HSE06": {"on_each_member's_sign": {"agree": 2, "disagree": 0}, "on_each_pair's_order": {"agree": 0, "disagree": 0, "too_close_to_tell": 1}, "mean_difference": -0.01, "mean_absolute_difference_as_percent_of_the_mean_size": 4.5, "mean_absolute_difference_in_changes_between_members_as_percent_of_their_mean_size": null}, "PBEsol against HSE06": {"on_each_member's_sign": {"agree": 2, "disagree": 0}, "on_each_pair's_order": {"agree": 0, "disagree": 0, "too_close_to_tell": 1}, "mean_difference": -0.03, "mean_absolute_difference_as_percent_of_the_mean_size": 13.6, "mean_absolute_difference_in_changes_between_members_as_percent_of_their_mean_size": null}}}]}